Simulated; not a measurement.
{"what": "The passage of one H₂ molecule from the gas through monolayer h-BN with a 13-atom hole (the three rings about one B) whose 9 rim atoms each carry one H.", "series": ["Gases through monolayer h-BN with a 13-atom hole (the three rings about one B) whose 9 rim atoms each carry one H (the gas changes)", "H₂ through openings in monolayer h-BN (the opening changes)"], "method": "Plane-wave PAW DFT in VASP 6.6.1, with Gaussian smearing of 0.01 eV, and a correction of the energy for the cell's dipole. Structures, and every value that names no other method, are from r²SCAN+rVV10 on Γ alone, at its own lattice constant. Structures, paths and vibrations are on quicker settings (450 eV, coarser grids and softer datasets), and the values under energies are single points at 500 eV. At each minimum and top the next lower total moment was tried too. So was the next higher, if the free guest and the empty sheet have that much, if moments were opposed, or if the gap for turning a spin was under 1.2 eV. Where a low-lying state had two or more unpaired electrons on separate atoms, one start with those opposed was tried as well. The values of HSE06+D3(BJ), rev-vdW-DF2, RPBE+D3(0) are single points at those structures, from r²SCAN+rVV10's lowest spin state and any of another total within 0.4 eV, and not their own minima or saddles. D3 is added by the library dftd3, with no three-body term. The periodic cell is neutral, with one guest, and the sheet free-standing, with no substrate or field. Spin is collinear, with no spin–orbit coupling. Energies are static, with no zero-point or thermal terms, except where they say so.", "search": "The learned potential PET-MAD-S 1.6 proposed the structures. It relaxed the gas from 36 random places and turns within the sheet, each at a fixed height and within 4.0 Å of the defect's middle, and from ten above it. From 2 of the lowest of those in which the gas and the sheet stayed whole, it pulled the gas out to both sides, which gave 2 whole ways through. r²SCAN+rVV10 followed the lowest from end to end, by our own optimiser: each image was relaxed across the path, with a spring to its proposed place, and the saddles of any highest humps were then converged with no spring. A saddle's order was tested only in the gas's own vibrations. Minima were relaxed in r²SCAN+rVV10 with every atom free and the cell fixed. No way was tried on which the gas comes out in pieces or changes atoms with the sheet, and reactions weren't searched for, so a lower route or minimum may exist.", "lab_check": "This kind missed four of its five marks against measurements, in r²SCAN+rVV10, one of them only for want of two rates. The barriers out of bilayer silica's cage for Ar, Kr and Xe are 1% under, 11% over and 22% over those that we infer from release temperatures on Ru (Zhong et al., Adv. Funct. Mater. 29, 1806583), so their rise from Ar to Xe is 57% too steep. Ten wells on graphene are 19% deeper in all than values scaled from graphite's, and neon's twice as deep. Three wells' heights are within 4%. Of twelve measured limits on rates through perfect sheets, ten are met, and for two we have no rate. We found no measured barrier for a known vacancy, boundary or hole, so those are unchecked.", "known_errors": "The search can miss a lower path or minimum. Eight random cases were searched again, harder and from another seed: seven gave the same within 2 meV, and one a top 16% higher. In cells 1.8 times as large, three cases on graphene and h-BN had tops and wells within 7%. The other functionals are at the main one's lattice constant, so part of their spread is strain. In graphene and h-BN, RPBE gains about 0.8 eV for each Å by which the sheet's bonds lengthen in all, which can be most of a low barrier, and rev-vdW-DF2 a third of that. On the chalcogenides that turns the relaxations' noise into up to 0.01 eV, or all of helium's well. ", "definitions": "Energies count from the free, relaxed gas and the empty sheet, unless they say otherwise. The path runs from above the sheet to below it. A height is that of the gas's centre of mass over the sheet's middle plane, as that lies about the opening. A well is a minimum in which the gas is whole, and none of its atoms lies within 1.2 times their covalent radii's sum of one of the sheet's. A minimum that fails that test counts as bonded, but for a noble gas's. The energy that is simply called the well's is that of the lowest before the path's first hump, or where the faces are alike, of any deeper one after its last, whose mirror image would come first. One within the opening is any between the first and last humps, and can lie outside the sheet. The contacts are the shortest, and the tightest for the atoms' covalent radii, and needn't be whole shells. An element's widening is the mean move, away from the gas and within the sheet's plane, of its atom that is nearest to the gas and any up to 0.3 Å further. A tilt is the angle of the molecule's axis from the upward normal.", "empty_sheet": {"cell": "B41N42H9", "lattice_constant_A": 2.498, "faces_are_alike": true, "widest_straight_channel_radius_to_the_nuclei_A": 2.93, "buckling_A": 0.76, "cell_moment_muB": 0, "gap_between_the_cells_levels_at_Γ_eV": {"r²SCAN+rVV10": 5.05, "HSE06+D3(BJ)": 5.57}, "about": "This is the lowest form that was found from starts near the plain cut. One whose atoms have hopped to other sites could be lower.", "largest_move_as_the_opening_relaxed_A": 0.74}, "free_gas": {"bonds_A": ["H–H 0.742"], "moment_muB": 0}, "outcome": "In r²SCAN+rVV10 the path's images show no hump of over 0.02 eV, so no saddle was climbed.", "energies": {"well_over_the_free_gas_eV": {"r²SCAN+rVV10": -0.074, "HSE06+D3(BJ)": -0.096, "rev-vdW-DF2": -0.079, "RPBE+D3(0)": -0.105}}, "agreement": {"well_over_the_free_gas": "The 4 functionals span 0.031 eV (42% of r²SCAN+rVV10's value), and agree on the sign."}, "well": {"height_A": -0.01, "from_the_axis_A": 0.02, "tilt_degrees": 14, "own_bonds_A": ["H–H 0.745"], "closest_contacts_A": ["H to H 2.92", "H to H 2.92", "H to H 2.93", "H to H 2.96", "H to H 2.97", "H to H 2.97"], "bader_charge_e": 0.0, "largest_move_of_a_sheet_atom_A": 0.08, "cell_moment_muB": 0, "gap_between_the_cells_levels_at_Γ_eV": {"r²SCAN+rVV10": 5.02, "HSE06+D3(BJ)": 5.64}}, "path": {"about": "In r²SCAN+rVV10 on the quicker settings, with the smearing's entropy. Here energies count from the first image, in which the gas is already near the sheet, at about -0.01 eV from the free gas. The images include the saddles that were climbed. The others are only roughly relaxed, on springs, and can lie a few per cent over those. Of two humps that mirror each other only one was climbed.", "images_height_A": [3.66, 3.14, 2.62, 2.09, 1.57, 1.06, 0.54, 0.01, -0.51, -1.04, -1.56, -2.09, -2.61, -3.14, -3.66], "images_eV": [0.0, -0.01, -0.02, -0.03, -0.03, -0.04, -0.03, -0.03, -0.03, -0.03, -0.03, -0.02, -0.01, 0.0, 0.0], "images_tilt_degrees": [87, 87, 87, 87, 87, 90, 90, 90, 90, 90, 90, 90, 90, 90, 90]}, "structures": {"about": "Cartesian positions in Å, from r²SCAN+rVV10, of the guest and then of 30 of the sheet's atoms about its way.", "cell": [[14.99, 8.654, 0.0], [-14.99, 8.654, 0.0], [0.0, 0.0, 14.0]], "empty": ["B 3.76 -2.17 0.02", "N 3.79 -0.75 -0.03", "B 5.00 0.00 -0.08", "B -3.77 2.18 -0.01", "B -2.50 4.33 -0.18", "N -1.25 3.66 -0.31", "B 0.00 4.35 -0.30", "N 1.25 3.67 -0.37", "B 3.78 2.18 -0.23", "B 2.50 4.34 -0.27", "B -2.51 -4.33 0.29", "N -1.25 -5.06 0.25", "B 0.00 -4.37 0.26", "N 1.24 -5.05 0.17", "B 2.50 -4.33 0.11", "N 2.54 -2.91 0.09", "B -3.77 -2.17 0.31", "N -2.55 -2.91 0.39", "B -5.00 0.00 0.18", "N -3.80 -0.75 0.32", "N -4.99 1.45 0.08", "H -1.68 -2.41 0.45", "H -2.93 -0.25 0.37", "H -2.74 1.58 -0.01", "H -1.25 2.66 -0.36", "H 1.25 2.66 -0.43", "H 2.75 1.58 -0.31", "H 2.92 -0.24 -0.04", "H 1.67 -2.40 0.10", "H 0.00 -3.17 0.36"], "well": ["H -0.04 -0.10 -0.37", "H 0.03 0.07 0.35", "B 3.76 -2.17 0.06", "N 3.79 -0.75 0.01", "B 5.00 0.00 -0.05", "B -3.77 2.18 -0.04", "B -2.50 4.33 -0.20", "N -1.25 3.66 -0.32", "B 0.00 4.35 -0.30", "N 1.25 3.67 -0.35", "B 3.78 2.18 -0.21", "B 2.50 4.33 -0.25", "B -2.50 -4.33 0.24", "N -1.25 -5.06 0.23", "B 0.00 -4.37 0.27", "N 1.25 -5.06 0.19", "B 2.50 -4.33 0.15", "N 2.54 -2.91 0.13", "B -3.77 -2.17 0.25", "N -2.55 -2.91 0.32", "B -5.00 0.00 0.13", "N -3.79 -0.75 0.25", "N -4.99 1.45 0.05", "H -1.68 -2.41 0.38", "H -2.92 -0.25 0.29", "H -2.74 1.58 -0.05", "H -1.25 2.66 -0.37", "H 1.25 2.66 -0.42", "H 2.75 1.58 -0.28", "H 2.92 -0.24 0.01", "H 1.67 -2.40 0.16", "H 0.00 -3.17 0.37"]}, "run_times": ["r²SCAN+rVV10 relaxations of the perfect sheet's unit in VASP, at eight lattice constants (2 atoms): 412 s on 8 vCPUs (AMD EPYC).", "starting structures, relaxed by the learned potential PET-MAD-S 1.6, 2 runs (92 atoms): 110 to 411 s each on 4 vCPUs (AMD EPYC).", "r²SCAN+rVV10 relaxation in VASP, with any trials of other spin states, 6 runs (92 to 94 atoms): 570 to 10,265 s each on 16 vCPUs (AMD EPYC, Intel Xeon).", "r²SCAN+rVV10 relaxation in VASP, with any trials of other spin states (2 atoms): 126 s on 8 vCPUs (AMD EPYC).", "a search for resting places and paths, by the learned potential PET-MAD-S 1.6 (94 atoms): 775 s on 8 vCPUs (AMD EPYC).", "r²SCAN+rVV10 relaxation of one image across its path, in VASP, 15 runs (94 atoms): 178 to 391 s each on 16 vCPUs (AMD EPYC, Intel Xeon).", "single points in VASP, with any trials of other spin states, by r²SCAN+rVV10, rev-vdW-DF2, RPBE+D3(0), 2 runs (92 to 94 atoms): 550 to 786 s each on 16 vCPUs (AMD EPYC, Intel Xeon).", "single points in VASP, with any trials of other spin states, by r²SCAN+rVV10, HSE06+D3(BJ), 2 runs (92 to 94 atoms): 539 to 574 s each on 32 vCPUs (AMD EPYC).", "the guest's vibrations by finite differences, in r²SCAN+rVV10, in VASP (2 atoms): 444 s on 8 vCPUs (Intel Xeon).", "single points in VASP, with any trials of other spin states, by r²SCAN+rVV10, rev-vdW-DF2, RPBE+D3(0) (2 atoms): 253 s on 8 vCPUs (Intel Xeon).", "single points in VASP, with any trials of other spin states, by r²SCAN+rVV10, HSE06+D3(BJ) (2 atoms): 121 s on 8 vCPUs (AMD EPYC).", "single points in VASP, with any trials of other spin states, by r²SCAN+rVV10 (2 atoms): 59 s on 8 vCPUs (Intel Xeon)."]}